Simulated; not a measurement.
{"material": "Hf0.5Zr0.5O2 with Ca on 3.12% of the cation sites and compensating vacancies on 1.56% of the O sites, as a (001) film at -1% biaxial strain", "wanted": "its permittivity, stiffness and piezoelectric constants", "series": ["Hf0.5Zr0.5O2 with 1 X on cation sites and 1 anion vacancy, in a cell of 32 formula units, as a (001) film at -1% strain: the element X changes", "Hf0.5Zr0.5O2 with 1 Ca on cation sites and 1 anion vacancy, in a cell of 32 formula units, as a (001) film: the strain changes", "Fluorite oxides with 1 Ca on cation sites and 1 anion vacancy, in a cell of 32 formula units, as a (001) film at -1% strain: the host changes"], "method": "Plane-wave PAW DFT in our DFT code, at 0 K, in a neutral periodic cell of 32 formula units, Zr16Hf15CaO63, with a smooth cutoff centred at 570 eV (510 in HSE06). Structures were searched with the learned potential PET-MAD, and relaxed on the forces of r²SCAN+rVV10. The cations are in one fixed quasi-random arrangement. Vacancies and guest anions are on the lowest sites that a search of each stress-free phase found. The search for the tetragonal phase leans against forms in which Hf and Zr lose their eighth bond, so such a form can lie lower. The film is a bulk cell with no surfaces, whose plane is held at this strain from the same composition's stress-free polar phase (positive is tensile). It can stretch and shear out of that plane. The other phases are clamped to that plane, each in the lowest of the orientations that fit it best. One that wasn't found may last in an orientation that fits less well. Values in r²SCAN, PBEsol and LDA are each relaxed again in that functional, on its own lattice. Gaps are between the last filled and the first empty level on four k-points that include Γ, after a search for lower electronic states, and HSE06's are on the r²SCAN+rVV10 structures. Optical permittivities and Born charges are by perturbation theory, on k-points that our DFT code refines. The ions' harmonic response, the stiffness and the Berry phases are by finite differences on the k-point (¼, ¼, ¼).", "definitions": "Permittivities are relative and at fixed strain, stiffnesses are at fixed field, and piezoelectric constants are the proper ones. All are those of one domain, with no part from moving walls, hopping defects or a change of phase. Axes 1, 2 and 3 are x, y and z, which lie along or near each cell's a, b and c. In the polar phase a is the long axis, and c points along the polarisation as counted from the fluorite structure. The tetragonal phase has a cell like the fluorite's, and its fourfold axis is that of its largest shift, which is usually a. d33f is along the normal of the film, with the plane across it clamped. A mean is a third of the trace. Stiffnesses are the slopes of the stress in the strained state, and C13 is that of σ3. The effective polar frequency is that at which one vibration with all the Born charges' strength would give the ions' part of the permittivity. The shifts are means along axis 3, for a field or a strain along it, and linearity is tested only there. Coordinations are Hoppe's effective ones.", "known_errors": ["Mean errors of r²SCAN+rVV10 against measurements at room temperature, with marks that were set beforehand: monoclinic and polar fluorites' static permittivity, 17% on 4 values (mark 25%); bulk yttria-stabilised zirconia's static permittivity, 21% on 4 values (mark 20%) and 44% on 1 change with doping, which misses; doped tetragonal and cubic films' static permittivity, 41% on 6 values (mark 25%), which misses; yttria-stabilised zirconia's optical permittivity, 9% on 1 value (mark 10%).", "For HfO2 and its alloys alone, the sizes were off by these amounts: static permittivity −31 to +145% (8 values).", "For ZrO2 and its alloys alone, the sizes were off by these amounts: static permittivity −11 to +27% (6 values); optical permittivity +9% (1 value).", "Laboratories differ by up to about half on these permittivities. Stiffnesses, piezoelectric constants, strained films and uncompensated vacancies weren't checked against measurements.", "Against denser k-meshes, in one or two doped cells, the semilocal permittivities, stiffnesses and e33 moved by 0.2% at most, and the shears' e by under 2%, but the one k-point splits tetragonal HfO2's two equal principal values by up to 6%.", "In 16 polar cells VASP, along our DFT code's patterns of shifts, differed on average by 2.9% in the ions' part of ε33, 3.7% in e33 and 0.6% in C33.", "In 3 doped hafnias, the standard deviation between two or three quasi-random arrangements was 0 to 2% in the monoclinic phase's mean static permittivity, 1 to 5% in the polar one's, 18 to 39% in the tetragonal one's and 7 to 43% in e33.", "In 5 doped zirconias, the standard deviation between two or three quasi-random arrangements was 0 to 1% in the monoclinic phase's mean static permittivity, 1 to 10% in the polar one's, 2 to 7% in the tetragonal one's and 3 to 32% in e33."], "phases": {"polar orthorhombic (Pca2₁)": {"mean_static_permittivity": {"r²SCAN+rVV10": 22.2, "r²SCAN": 22.8, "PBEsol": 23.5, "LDA": 22.3}, "static_permittivity_normal_to_the_film": {"r²SCAN+rVV10": 24.4, "r²SCAN": 24.9, "PBEsol": 25.2, "LDA": 24.2}, "static_permittivity_11_22_33": {"r²SCAN+rVV10": [19.3, 23.0, 24.4], "r²SCAN": [19.8, 23.7, 24.9], "PBEsol": [20.5, 24.7, 25.2], "LDA": [19.4, 23.5, 24.2]}, "mean_optical_permittivity": {"r²SCAN+rVV10": 4.84, "r²SCAN": 4.82, "PBEsol": 5.26, "LDA": 5.27}, "e33_C_per_m2": {"r²SCAN+rVV10": -1.1, "r²SCAN": -0.9, "PBEsol": -1.0, "LDA": -1.23}, "e31_C_per_m2": {"r²SCAN+rVV10": -0.85, "r²SCAN": -1.03, "PBEsol": -0.81, "LDA": -0.51}, "e32_C_per_m2": {"r²SCAN+rVV10": -1.64, "r²SCAN": -1.57, "PBEsol": -1.54, "LDA": -1.56}, "e15_C_per_m2": {"r²SCAN+rVV10": -0.08, "r²SCAN": -0.12, "PBEsol": -0.08, "LDA": -0.01}, "e24_C_per_m2": {"r²SCAN+rVV10": 0.71, "r²SCAN": 0.71, "PBEsol": 0.75, "LDA": 0.79}, "d33f_pm_per_V": {"r²SCAN+rVV10": -2.75, "r²SCAN": -2.24, "PBEsol": -2.6, "LDA": -3.05}, "C11_C22_C33_GPa": {"r²SCAN+rVV10": [412, 393, 401], "r²SCAN": [397, 394, 403], "PBEsol": [396, 378, 387], "LDA": [424, 396, 403]}, "C23_C13_C12_GPa": {"r²SCAN+rVV10": [138, 132, 176], "r²SCAN": [138, 125, 167], "PBEsol": [136, 131, 171], "LDA": [145, 147, 190]}, "C44_C55_C66_GPa": {"r²SCAN+rVV10": [90, 91, 129], "r²SCAN": [88, 86, 125], "PBEsol": [83, 85, 122], "LDA": [87, 92, 130]}, "gap_eV": {"r²SCAN+rVV10": 4.0, "r²SCAN": 4.06, "PBEsol": 3.59, "LDA": 3.55, "HSE06": 5.14}, "lattice_constants_A": {"r²SCAN+rVV10": [5.2, 4.994, 5.117], "r²SCAN": [5.216, 5.005, 5.131], "PBEsol": [5.192, 4.988, 5.111], "LDA": [5.147, 4.951, 5.071]}, "what_explains_them_in_r²SCAN+rVV10": {"angles_deg": [89.9, 90.2, 90.0], "volume_per_cation_site_A3": 33.23, "density_g_per_cm3": 8.097, "by_element": {"Ca": {"coordination": 5.9, "bond_A": 2.287, "bader_charge_e": 1.58, "mean_born_charge_e": 2.55, "shift_against_O_pm_per_MV_per_cm": 0.94, "shift_against_O_pm_per_percent_of_strain": -1.76}, "Hf": {"coordination": 6.7, "bond_A": 2.121, "bader_charge_e": 2.72, "mean_born_charge_e": 5.22, "shift_against_O_pm_per_MV_per_cm": 0.77, "shift_against_O_pm_per_percent_of_strain": -0.87}, "Zr": {"coordination": 6.7, "bond_A": 2.135, "bader_charge_e": 2.69, "mean_born_charge_e": 5.3, "shift_against_O_pm_per_MV_per_cm": 0.84, "shift_against_O_pm_per_percent_of_strain": -0.91}, "O": {"coordination": 3.4, "bond_A": 2.129, "bader_charge_e": -1.36, "mean_born_charge_e": -2.63}}, "mean_stress_in_the_plane_GPa": -4.7, "anions'_mean_polar_shift_A": 0.282, "vacancies'_and_guest_anions'_sites": [{"what": "anion vacancy", "bonded_sites": ["Ca", "Hf", "Zr"], "nearest_dopant_A": 2.0}], "effective_polar_frequency_per_cm": 313, "ions'_part_of_the_permittivity_33": {"linear": 19.6, "between fields of ±1 MV/cm": 19.6}, "with_the_ions_clamped": {"e33_C_per_m2": 0.62, "C33_GPa": 439}, "ions'_part_of_e33_C_per_m2": {"linear": -1.72, "between strains of ±0.5%": -1.72}}}, "tetragonal (P4₂/nmc)": {"orientation": "It has its fourfold axis in the film's plane.", "mean_static_permittivity": {"r²SCAN+rVV10": 48.2, "r²SCAN": 57.5, "PBEsol": 52.3, "LDA": 41.5}, "static_permittivity_normal_to_the_film": {"r²SCAN+rVV10": 65.1, "r²SCAN": 79.5, "PBEsol": 71.1, "LDA": 53.8}, "static_permittivity's_principal_values": {"r²SCAN+rVV10": [19.0, 60.0, 65.5], "r²SCAN": [19.1, 73.7, 79.6], "PBEsol": [20.3, 65.3, 71.4], "LDA": [20.3, 49.8, 54.4]}, "mean_optical_permittivity": {"r²SCAN+rVV10": 4.88, "r²SCAN": 4.85, "PBEsol": 5.32, "LDA": 5.34}, "gap_eV": {"r²SCAN+rVV10": 4.46, "r²SCAN": 4.5, "PBEsol": 4.01, "LDA": 3.99, "HSE06": 5.61}, "lattice_constants_A": {"r²SCAN+rVV10": [5.2, 4.994, 5.093], "r²SCAN": [5.216, 5.005, 5.107], "PBEsol": [5.192, 4.988, 5.085], "LDA": [5.147, 4.951, 5.04]}, "share_of_Hf_and_Zr_with_eight_bonds_of_those_that_vacancies_allow": {"r²SCAN+rVV10": 1.0, "r²SCAN": 1.0, "PBEsol": 1.0, "LDA": 1.0}, "what_explains_them_in_r²SCAN+rVV10": {"angles_deg": [90.5, 90.2, 90.0], "volume_per_cation_site_A3": 33.07, "density_g_per_cm3": 8.136, "by_element": {"Ca": {"coordination": 6.7, "bond_A": 2.31, "bader_charge_e": 1.58, "mean_born_charge_e": 2.54, "shift_against_O_pm_per_MV_per_cm": 2.32}, "Hf": {"coordination": 6.5, "bond_A": 2.127, "bader_charge_e": 2.73, "mean_born_charge_e": 5.27, "shift_against_O_pm_per_MV_per_cm": 2.41}, "Zr": {"coordination": 6.7, "bond_A": 2.152, "bader_charge_e": 2.7, "mean_born_charge_e": 5.4, "shift_against_O_pm_per_MV_per_cm": 2.4}, "O": {"coordination": 3.3, "bond_A": 2.143, "bader_charge_e": -1.36, "mean_born_charge_e": -2.67}}, "mean_stress_in_the_plane_GPa": -3.1, "anions'_mean_tetragonal_shift_along_a_b_c_A": [0.25, 0.0, 0.02], "vacancies'_and_guest_anions'_sites": [{"what": "anion vacancy", "bonded_sites": ["Ca", "Hf", "Hf", "Zr"], "nearest_dopant_A": 2.1}], "effective_polar_frequency_per_cm": 200, "ions'_part_of_the_permittivity_33": {"linear": 60.0, "between fields of ±1 MV/cm": 60.2}}}, "monoclinic (P2₁/c)": {"orientation": "It has its long axis (when stress-free) along the film's normal and its twofold axis in the film's plane.", "mean_static_permittivity": {"r²SCAN+rVV10": 17.8, "r²SCAN": 18.2, "PBEsol": 18.7, "LDA": 17.7}, "static_permittivity_normal_to_the_film": {"r²SCAN+rVV10": 15.3, "r²SCAN": 15.6, "PBEsol": 15.9, "LDA": 15.0}, "static_permittivity's_principal_values": {"r²SCAN+rVV10": [14.9, 18.9, 19.6], "r²SCAN": [15.2, 19.5, 19.9], "PBEsol": [15.6, 19.9, 20.6], "LDA": [14.8, 18.8, 19.6]}, "mean_optical_permittivity": {"r²SCAN+rVV10": 4.7, "r²SCAN": 4.67, "PBEsol": 5.09, "LDA": 5.1}, "gap_eV": {"r²SCAN+rVV10": 4.21, "r²SCAN": 4.3, "PBEsol": 3.78, "LDA": 3.72, "HSE06": 5.35}, "lattice_constants_A": {"r²SCAN+rVV10": [5.2, 4.994, 5.32], "r²SCAN": [5.216, 5.005, 5.351], "PBEsol": [5.192, 4.988, 5.332], "LDA": [5.147, 4.951, 5.28]}, "what_explains_them_in_r²SCAN+rVV10": {"angles_deg": [98.3, 90.0, 90.0], "volume_per_cation_site_A3": 34.18, "density_g_per_cm3": 7.871, "by_element": {"Ca": {"coordination": 5.8, "bond_A": 2.26, "bader_charge_e": 1.57, "mean_born_charge_e": 2.56, "shift_against_O_pm_per_MV_per_cm": 0.46}, "Hf": {"coordination": 6.6, "bond_A": 2.114, "bader_charge_e": 2.71, "mean_born_charge_e": 5.16, "shift_against_O_pm_per_MV_per_cm": 0.42}, "Zr": {"coordination": 6.6, "bond_A": 2.128, "bader_charge_e": 2.68, "mean_born_charge_e": 5.23, "shift_against_O_pm_per_MV_per_cm": 0.44}, "O": {"coordination": 3.4, "bond_A": 2.124, "bader_charge_e": -1.35, "mean_born_charge_e": -2.6}}, "mean_stress_in_the_plane_GPa": -5.3, "vacancies'_and_guest_anions'_sites": [{"what": "anion vacancy", "bonded_sites": ["Ca", "Hf", "Zr"], "nearest_dopant_A": 2.0}], "effective_polar_frequency_per_cm": 356, "ions'_part_of_the_permittivity_33": {"linear": 10.8, "between fields of ±1 MV/cm": 10.8}}}}, "changes": {"from": "Hf0.5Zr0.5O2 with Ca on 3.12% of the cation sites and compensating vacancies on 1.56% of the O sites, as a (001) film at 0% biaxial strain", "the polar phase's static permittivity normal to the film": {"r²SCAN+rVV10": -0.3, "r²SCAN": -0.5, "PBEsol": -0.4, "LDA": 0.0, "methods_agree_on_the_sign": "too close to tell"}, "the polar phase's e33, in C/m²": {"r²SCAN+rVV10": 0.28, "r²SCAN": 0.31, "PBEsol": 0.28, "LDA": 0.25, "methods_agree_on_the_sign": "yes"}, "the polar phase's d33 with its plane clamped, in pm/V": {"r²SCAN+rVV10": 0.84, "r²SCAN": 0.9, "PBEsol": 0.88, "LDA": 0.81, "methods_agree_on_the_sign": "yes"}, "the tetragonal phase's static permittivity normal to the film, with its fourfold axis in the film's plane": {"r²SCAN+rVV10": -18.4, "r²SCAN": -41.6, "PBEsol": -22.6, "LDA": -10.9, "methods_agree_on_the_sign": "yes"}, "the monoclinic phase's static permittivity normal to the film, with its long axis (when stress-free) along the film's normal and its twofold axis in the film's plane": {"r²SCAN+rVV10": -0.2, "r²SCAN": -0.3, "PBEsol": -0.3, "LDA": -0.2, "methods_agree_on_the_sign": "too close to tell"}}, "r²SCAN+rVV10_structure_of_the_polar_phase": {"cell_A": [[10.401, 0.0, 0.0], [0.0, 9.989, 0.0], [-0.028, 0.027, 10.235]], "fractional_positions": {"Ca": "0.9890 0.9934 0.9938", "Hf": "0.9820 0.9893 0.5027; 0.0151 0.7602 0.2507; 0.9817 0.4939 0.5025; 0.0152 0.2592 0.7459; 0.7328 0.7594 0.5005; 0.7303 0.2573 0.5003; 0.5172 0.7583 0.7501; 0.5160 0.7599 0.2507; 0.4886 0.4946 0.9984; 0.4828 0.4913 0.4979; 0.5178 0.2589 0.7486; 0.2632 0.9874 0.2529; 0.2326 0.7587 0.0013; 0.2318 0.7591 0.5004; 0.2516 0.2628 0.9883", "Zr": "0.0140 0.7590 0.7522; 0.9859 0.4863 0.9985; 0.0090 0.2647 0.2669; 0.7665 0.9899 0.7491; 0.7682 0.9893 0.2498; 0.7372 0.7611 0.0018; 0.7650 0.4899 0.7512; 0.7648 0.4939 0.2488; 0.7336 0.2562 0.0017; 0.4824 0.9889 0.0008; 0.4825 0.9887 0.5013; 0.5151 0.2580 0.2505; 0.2629 0.9862 0.7540; 0.2658 0.4946 0.7460; 0.2644 0.4926 0.2450; 0.2353 0.2570 0.4982", "O": "0.8651 0.8499 0.8707; 0.8804 0.8517 0.6230; 0.8689 0.8534 0.3779; 0.8754 0.8431 0.1311; 0.9354 0.5838 0.8188; 0.8157 0.5894 0.5689; 0.9337 0.5885 0.3210; 0.8153 0.5833 0.0636; 0.8698 0.3478 0.8752; 0.8805 0.3533 0.6241; 0.8647 0.3556 0.3789; 0.8872 0.3534 0.1280; 0.9298 0.0900 0.7953; 0.8114 0.0851 0.5588; 0.9373 0.0868 0.3191; 0.8199 0.0989 0.0803; 0.6151 0.8950 0.8759; 0.6302 0.8928 0.6247; 0.6165 0.8938 0.3756; 0.6299 0.8974 0.1257; 0.6830 0.6597 0.8175; 0.5652 0.6594 0.5679; 0.6832 0.6614 0.3197; 0.5664 0.6608 0.0725; 0.6174 0.3956 0.8737; 0.6309 0.3943 0.6240; 0.6160 0.3956 0.3752; 0.6338 0.3944 0.1241; 0.6795 0.1586 0.8210; 0.5643 0.1590 0.5716; 0.6825 0.1608 0.3207; 0.5606 0.1600 0.0689; 0.3695 0.8510 0.8764; 0.3797 0.8520 0.6267; 0.3670 0.8515 0.3759; 0.3818 0.8540 0.1260; 0.4352 0.5899 0.8185; 0.3166 0.5892 0.5664; 0.4327 0.5880 0.3156; 0.3156 0.5846 0.0647; 0.3729 0.3572 0.8687; 0.3837 0.3531 0.6210; 0.3648 0.3556 0.3702; 0.3875 0.3564 0.1193; 0.4253 0.0951 0.8247; 0.3137 0.0880 0.5718; 0.4307 0.0884 0.3202; 0.2991 0.0883 0.0716; 0.1252 0.8840 0.8714; 0.1295 0.8956 0.6242; 0.1168 0.8949 0.3777; 0.1363 0.8856 0.1315; 0.1823 0.6544 0.8239; 0.0678 0.6589 0.5713; 0.1845 0.6591 0.3224; 0.0716 0.6471 0.0794; 0.1224 0.3919 0.8739; 0.1320 0.3939 0.6231; 0.1156 0.3995 0.3751; 0.1315 0.3561 0.1202; 0.1714 0.1515 0.8361; 0.0647 0.1625 0.5649; 0.1796 0.1587 0.3162"}}, "run_times": ["one phase's search with PET-MAD, and its r²SCAN+rVV10 relaxations in our DFT code, 3 runs (95 atoms): 472 to 673 s each on 4 vCPUs (AMD EPYC).", "one phase's search with PET-MAD, and its r²SCAN+rVV10 relaxations in our DFT code, 3 runs (95 atoms): 590 to 1,316 s each on 8 vCPUs (AMD EPYC).", "one phase's r²SCAN+rVV10 relaxations in our DFT code as a clamped film, with starts and steps from PET-MAD, 3 runs (95 atoms): 133 to 395 s each on 8 vCPUs (AMD EPYC).", "r²SCAN+rVV10 relaxations and responses to fields and strains, for 3 phases, in our DFT code (95 atoms): 3,445 s on 16 vCPUs (AMD EPYC).", "the phases relaxed again in r²SCAN, in our DFT code, with steps from PET-MAD (95 atoms): 232 s on 8 vCPUs (AMD EPYC).", "r²SCAN relaxations and responses to fields and strains, for 3 phases, in our DFT code (95 atoms): 1,717 s on 16 vCPUs (AMD EPYC).", "the phases relaxed again in PBEsol, in our DFT code, with steps from PET-MAD (95 atoms): 161 s on 8 vCPUs (AMD EPYC).", "PBEsol relaxations and responses to fields and strains, for 3 phases, in our DFT code (95 atoms): 2,102 s on 16 vCPUs (AMD EPYC).", "the phases relaxed again in LDA, in our DFT code, with steps from PET-MAD (95 atoms): 214 s on 8 vCPUs (AMD EPYC).", "LDA relaxations and responses to fields and strains, for 3 phases, in our DFT code (95 atoms): 1,541 s on 16 vCPUs (AMD EPYC).", "HSE06 single points in our DFT code, with a search for lower electronic states (95 atoms): 30 s on one H200."]}